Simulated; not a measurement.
{"formula": "PbZrO3", "space_group": "Amm2", "property": "piezoelectric response", "method": {"name": "r²SCAN, from the Berry phases and stresses of strained cells, the Born charges and the vibrations at Γ, at 0 K", "program": "dft", "known_error": "In our tests of r²SCAN on three crystals like wurtzite, d₃₃ was 2 to 20% from the measured one, and a soft crystal's coefficients, or those whose electrons' and atoms' parts largely cancel, can be much further off."}, "notes": ["The values leave out spin–orbit coupling.", "The remaining notes are on the crystal's structure and ground state.", "A real form can lie above another if it is made at high pressure or temperature. DFT can also misrank two forms, as r²SCAN puts rutile above anatase, and hcp Co above bcc.", "The gap in r²SCAN is typically 20 to 30% too narrow, by our tests.", "With spin–orbit coupling a gap in r²SCAN is usually too narrow, so it needn't be nearer the real one than the gap without."], "caution": "The crystal's structure or ground state is in some doubt; see the notes after the results.", "structure": {"cell": {"a": 4.134, "b": 5.894, "c": 6.024}, "sites": [["Pb", "2a", 0, 0, 0], ["Zr", "2b", 0.5, 0, 0.4408], ["O", "2a", 0, 0, 0.3889], ["O", "4e", 0.5, 0.2342, 0.1517]], "relaxed_in": "r²SCAN", "starting_structure": "a calculated one from the Materials Project"}, "values": {"largest_longitudinal_e_C_per_m2": null, "largest_longitudinal_d_pC_per_N": null, "largest_shear_d_pC_per_N": null, "size_of_hydrostatic_d_pC_per_N": null, "largest_longitudinal_g_mV_m_per_N": null, "largest_thickness_coupling_k2_percent": null, "largest_shear_thickness_coupling_k2_percent": null, "largest_clamped_film_e31f_C_per_m2": null, "largest_harvesting_figure_GPa": null, "e_C_per_m2": null, "d_pC_per_N": null}, "ground_state": {"method": "r²SCAN", "program": "dft", "energy_above_hull_meV_per_atom": 41, "magnetic_order": "none"}, "notes_on_the_results": {"notes": ["No reliable coefficients were found. A vibration at Γ is imaginary, at 79i cm⁻¹, so in r²SCAN the crystal would distort, unless zero-point motion or heat holds it. The response to a strain is given only at a minimum. That vibration's kinetic energy is 53% O, 34% Pb and 13% Zr. Moving the atoms along the vibration at 79i cm⁻¹ would lower the space group to Cm.", "The remaining notes are on the crystal's structure and ground state.", "Another structure of this formula, a measured one (COD 2003071) in space group Pbam, lies 7 meV per atom below the crystal."]}, "run_times": {"this_property": ["r²SCAN DFPT Γ-point phonons, permittivity and Born charges with their ground state (5 atoms, 128 k-points, 128-point k-mesh for the field's response in a reduced basis): 2.6 min on 4 vCPUs (Intel Xeon)."]}}